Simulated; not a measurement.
{"formula": "Er3Ga5", "space_group": "Pnma", "property": "relaxed structure and formation energy", "method": {"name": "r²SCAN", "program": "our DFT code", "known_error": "On compounds of trivalent lanthanides with 4f in the core in our tests, it missed measured volumes by 1.5% and five formation enthalpies by 0.1 eV per atom on average. Its competing phases and elements may have used any of our builds. Put on one zero, their energies agreed within 0.13 meV per atom in nine of ten, but about one magnetic run in fifty ended in another state."}, "notes": ["A learned potential took the relaxation's first steps, and DFT finished it. No distortion of lower symmetry was looked for, except any that an order of spins or orbitals brings, so the crystal may be unstable against one.", "The hull is built from a list of measured and predicted phases of these elements, in the same method. Most of those were relaxed by a learned potential and then loosely by DFT, which in a few left the potential's cell as it was.", "The states at the Fermi level are averaged over about 0.1 eV.", "A label such as Er1 counts that element's sites, in the structure's order.", "Er is calculated as trivalent, with its 4f electrons held in the core, so their moment and levels are left out. Its PAW file is pslibrary's, regenerated with an added f projector that was set by agreement with VASP.", "Holding 4f in the core leaves false steps in formation energy from one lanthanide to the next. The energy above the hull mostly cancels these steps. A frozen 4f shell overstates the lanthanides' contraction."], "structure": {"cell": {"a": 11.28, "b": 9.525, "c": 6.045}, "sites": [["Er", "4c", 0.0767, 0.25, 0.1506], ["Er", "8d", 0.1485, 0.5115, 0.6101], ["Ga", "4c", 0.0058, 0.25, 0.6272], ["Ga", "4c", 0.2519, 0.25, 0.8209], ["Ga", "4c", 0.3013, 0.25, 0.4009], ["Ga", "8d", 0.0898, 0.5538, 0.1273]], "relaxed_in": "r²SCAN", "before_relaxation": {"source": "a calculated one from the Materials Project", "space_group": "Pnma", "cell": {"a": 11.291, "b": 9.524, "c": 6.038}, "sites": [["Er", "4c", 0.0767, 0.25, 0.151], ["Er", "8d", 0.1484, 0.5107, 0.6107], ["Ga", "4c", 0.0053, 0.25, 0.6269], ["Ga", "4c", 0.2523, 0.25, 0.8227], ["Ga", "4c", 0.3015, 0.25, 0.4009], ["Ga", "8d", 0.09, 0.5534, 0.1271]]}}, "values": {"formation_energy_eV_per_atom": -0.727, "energy_above_hull_meV_per_atom": 7, "band_gap_eV": 0.0, "states_at_fermi_level_per_eV_per_atom": 0.45, "unenhanced_sommerfeld_coefficient_mJ_per_K2_per_mol_of_atoms": 1.06, "density_g_per_cm3": 8.7, "volume_Å3_per_atom": 20.3, "magnetic_order_without_4f_moments": "none", "dimensions_of_bonding": 3, "is_polar": false, "nearest_neighbours_Å": {"Ga–Ga": 2.6, "Er–Ga": 2.81}, "neighbours": {"Er1": "9 Ga at 2.81 to 3.26 Å", "Er2": "10 Ga at 2.93 to 3.28 Å and 5 Er at 3.61 to 3.82 Å", "Ga1": "4 Ga (2 at 2.62, 1 at 2.88 and 1 at 3.01 Å) and 6 Er at 2.97 to 3.26 Å", "Ga2": "5 Ga at 2.60 to 3.01 Å and 5 Er (1 at 2.81, 2 at 3.03 and 2 at 3.08 Å)", "Ga3": "3 Ga (1 at 2.60 and 2 at 2.62 Å) and 6 Er at 2.93 to 3.28 Å", "Ga4": "4 Ga (2 at 2.62, 1 at 2.74 and 1 at 2.84 Å) and 6 Er at 2.90 to 3.22 Å"}, "lowest_mixture_of_other_formulas": [{"formula": "ErGa2", "space_group": "P6/mmm", "share_of_atoms": 0.75, "formation_energy_eV_per_atom": -0.731, "structure_is_from": "the Materials Project"}, {"formula": "ErGa", "space_group": "Cmcm", "share_of_atoms": 0.25, "formation_energy_eV_per_atom": -0.744, "structure_is_from": "the Materials Project"}], "energy_above_that_mixture_meV_per_atom": 7}, "notes_on_the_results": {"notes": ["The formation energy is relative to hcp Er (taken without spin, though weak 5d moments would lower that metal by about 20 meV per atom in r²SCAN with 4f frozen) and α-Ga.", "An estimate puts this formula's other structure higher. It rests on a stored DFT result in VASP's r²SCAN, shifted by a fit to the scale of our DFT code's r²SCAN. Only the shift depends on a structure that a learned potential relaxed. The nearest is in space group Cmcm, and is estimated to lie about 10 meV per atom higher.", "The relaxed crystal is itself among the listed phases, one from the Materials Project, and the Materials Project or the COD lists a sample in its space group.", "No lower state came from starting with parallel spins."]}, "run_times": {"relaxation_and_ground_state": ["The learned potential PET-OMat, first guess at the structure, which DFT may not use (32 atoms): 12 s on 4 vCPUs (AMD EPYC).", "Our DFT code, r²SCAN single point (32 atoms, 16 k-points, spin-polarised): 83 s on 4 vCPUs (Intel Xeon).", "Our DFT code, r²SCAN single point, 4 runs (32 atoms): from 9 s (48 k-points, light settings) to 91 s (144 k-points) on 16 vCPUs, summing to 2.2 min.", "Our DFT code, r²SCAN relaxation (32 atoms, 60 k-points, 5 steps): 48 s on 16 vCPUs (Intel Xeon).", "Our DFT code, r²SCAN single point with band energies (32 atoms, 72 k-points, bands at 87 k-points): 33 s on 16 vCPUs (AMD EPYC).", "Together these used 64 vCPU-minutes."]}}